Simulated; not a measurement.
{"formula": "K3ScCr2Se6", "space_group": "C2/m", "property": "Bader charges", "method": {"name": "r²SCAN, with Bader's analysis of the density", "program": "our DFT code", "known_error": "In our tests on over 100 crystals, our DFT code's and VASP's mean charges of an element differed by 0.01 e in the median, and by about 0.3 e at most, in perchlorates, where our DFT code's match a calculation with all the electrons."}, "notes": ["A Bader charge is not an oxidation state: in a salt it's usually smaller, and in an alloy it also counts how the atoms share the space.", "Our own script averages the atoms' charges, and gives any maximum of the density on a bond between two like atoms of a non-metal or metalloid to those atoms.", "The remaining notes are on the crystal's structure and ground state.", "r²SCAN can choose the wrong magnetic order, or give one to a crystal that really has none."], "caution": "The crystal's structure or ground state is in some doubt; see the notes after the results.", "structure": {"cell": {"a": 6.719, "b": 11.641, "c": 7.814, "beta": 106.72}, "sites": [["K", "2a", 0, 0, 0], ["K", "4g", 0, 0.3372, 0], ["Sc", "2d", 0, 0.5, 0.5], ["Cr", "4h", 0, 0.1669, 0.5], ["Se", "4i", 0.2153, 0, 0.6859], ["Se", "8j", 0.236, 0.3265, 0.6871]], "relaxed_in": "r²SCAN", "starting_structure": "a calculated one from the Alexandria database"}, "values": {"mean_charges_e": {"K": 0.78, "Sc": 1.82, "Cr": 1.3, "Se": -1.13}, "mean_basin_volumes_Å3": {"K": 20.9, "Sc": 10.8, "Cr": 11.2, "Se": 32.8}}, "ground_state": {"method": "r²SCAN", "program": "our DFT code", "energy_above_hull_meV_per_atom": 19, "magnetic_order": "ferromagnetic", "kind_of_order_is_decided_in_this_method": false}, "notes_on_the_results": {"notes": ["The remaining notes are on the crystal's structure and ground state.", "The magnetic order is undecided, since the lowest states are too close to rank with confidence.", "The gap depends on the order: in r²SCAN and on the same k-points, another state, with opposed spins and no net moment, has a gap that is 0.07 eV wider.", "Without a U, the gap in r²SCAN of a compound with moments on an open d shell can be several times too narrow."]}, "run_times": {"this_property": ["Our DFT code, r²SCAN single point with Bader charges (12 atoms, 160 k-points, spin-polarised): 47 s on 16 vCPUs (Intel Xeon)."]}}